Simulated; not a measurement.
{"fragment": "Ta(C2H4)(CH3)3Cl", "formula": "TaC5H13Cl", "face": "Al₃Ta(110)", "about": "Part of a network of reactions for the thermal atomic layer deposition of Al3Ta on itself. The slab was cut from the crystal at rev-vdW-DF2's lattice (a = 3.846, c = 8.550 Å), and is 8.1 Å thick, with its lowest 57% of atoms held and Al outermost. In rev-vdW-DF2 it had the lowest surface energy of 23 endings of 9 low-index faces that aren't polar, each in its smallest cell, at chemical potentials midway between those of the film's equilibria with its two neighbouring solids. In rev-vdW-DF2's tests of this slab with Cl, CO and an adatom, a finer k-mesh than the energies' moved an energy of adsorption by up to 0.01 eV (0.7%), a wider cell (where the site was the same) by 0.01 eV (0.6%), and more held layers by 0.04 eV (2.3%), where the percentages are of those energies' mean size.", "method": "Plane-wave PAW DFT. rev-vdW-DF2 made the structures and vibrations, from starts that learned potentials proposed, and r²SCAN+rVV10, optB88-vdW and RPBE are single points on those structures. optB88-vdW is close kin to rev-vdW-DF2, so their agreement shows little, and RPBE has no dispersion, so it binds large fragments too weakly. A star marks what is adsorbed. Each fragment is alone in its cell on a clean face, where a film that grows is crowded and rough. Energies are electronic, with no zero-point energy unless they say so. The slab is Al66Ta18, with its lowest 48 atoms held, in a cell of 1.40 nm² by 25 Å, with a dipole correction. Its k-mesh is 2×2 shifted for structures and 3×3 for energies, which are extrapolated from a Gaussian smearing of 0.2 eV. Each energy had a search for lower electronic states. rev-vdW-DF2's also tested for a magnet, and the other methods have spin only where it found one. Free molecules and solids were relaxed in rev-vdW-DF2 too, in cells and meshes of their own, and each method has one cutoff for them and the slab. Atoms count as bonded within 1.22 times the sum of their covalent radii plus 0.1 Å, and hollows of different stacking aren't told apart. Wavenumbers are with the slab held still, so by the reduced mass the stretch of a bond to one of its atoms is too low, by up to about half where that atom is much the lighter.", "search": "The learned potential PET-MAD relaxed 112 starts, which were made by docking it at random sites. It then tried 96 changes to the lowest. Another learned potential relaxed 144 more starts. DFT relaxed 3 of the proposed structures.", "known_errors": ["Against 9 binding energies of H, O and small molecules on Ru, Rh and Ir, derived from measurements, the mean absolute error was 0.33 eV (29% of the mean size) in rev-vdW-DF2, 0.49 (43%) in r²SCAN+rVV10, 0.33 (29%) in optB88-vdW and 0.29 (25%) in RPBE. In rev-vdW-DF2, all of them were too strong. RPBE's error is mostly that of NH₃ and two alkanes, which it binds too weakly or not at all. In rev-vdW-DF2, 7 differences between them of over 0.2 eV (0.61 on average) were 25% off, and 100% had the right sign. So rev-vdW-DF2 missed our pass mark (0.2 eV and 25%, with differences under 50% off and 85% right in sign). Trends between faces are barely tested. No measured case had a halogen, a precursor or a large ligand, or was on Mo or a compound.", "In all 26 whole reactions that were checked against tabulated enthalpies (of metal halides, carbonyls and RuO₄), all four methods put the way from the gaseous precursor to the film too far uphill, by a mean 1.6 to 1.9 eV a molecule (47% to 57% of the mean size). Their spread doesn't show this error, and how it's shared among the steps is unknown.", "A random 75 early fragments were searched again, about three times as hard and from another seed. In rev-vdW-DF2 that found a state over 0.1 eV lower (3% of a mean formation energy) in 6 of them, by at most 0.8 eV. The larger ones among them had had about 50 to 65 starts on PET-MAD, where later ones have 112."], "first_starts_that_became_something_else_on_PET-MAD": {"Ta(C2H4)(CH3)2Cl* + CH3*": 29, "Ta(C2H4)(CH3)3* + Cl*": 24, "Ta(C2H4)(CH3)2* + CH3* + Cl*": 2, "Ta(CH3)3Cl* + C2H4*": 1, "others": 1}, "formation_energy_eV": {"reaction": "Ta(solid) + 5 CH4(g) + HCl(g) → Ta(C2H4)(CH3)3Cl* + 4 H2(g)", "rev-vdW-DF2": 2.41, "r²SCAN+rVV10": 2.44, "optB88-vdW": 2.23, "RPBE": 4.53, "range": "2.30 eV, 79% of their mean size (0.21 eV without RPBE)", "signs": "agree"}, "in_rev-vdW-DF2": {"bonded": "Ta to 4 Al and 1 Ta; C to 1 Al (×3); Cl to 1 Al", "bonds_to_the_slab_Å": {"Ta1–Al(s)": [2.88, 2.94, 3.0, 3.25], "Ta1–Ta(s)": [3.01], "C5–Al(s)": [2.24], "C8–Al(s)": [2.11], "C16–Al(s)": [2.07], "Cl20–Al(s)": [2.3]}, "own_bonds_Å": {"Ta1–C2": 2.18, "Ta1–C5": 2.33, "C2–C5": 1.48, "Ta1–C8": 2.57, "Ta1–C12": 2.31, "Ta1–C16": 2.55, "Ta1–H18": 2.23, "Ta1–Cl20": 2.63}, "bader_charge_e": -1.91, "bader_charges_e": {"Ta1": 1.58, "C2": -0.3, "C5": -0.63, "C8": -0.73, "C12": -0.37, "C16": -0.76, "Cl20": -0.78}, "work_function_eV": {"clean": 4.01, "with_it": 4.22}, "d_band_centre_of_the_bonded_atoms_when_clean_eV": 0.47, "largest_move_of_a_slab_atom_Å": 0.21, "poses_and_their_eV_above_it_on_the_structures_mesh": [["Ta to 4 Al and 1 Ta; C to 1 Al (×3); Cl to 1 Al", 0.0], ["Ta to 4 Al and 1 Ta; C to 1 Al (×3); Cl to 1 Al", 0.02], ["Ta to 4 Al and 1 Ta; C to 1 Al (×4)", 0.14]], "structure_Å": "Ta1 0.00 0.00 1.78; C2 -2.02 -0.37 2.52; H3 -2.14 -0.02 3.55; H4 -2.88 -0.10 1.89; C5 -1.48 -1.72 2.30; H6 -0.97 -2.22 3.13; H7 -2.20 -2.46 1.91; C8 1.70 -1.86 2.29; H9 1.06 -2.09 3.14; H10 2.60 -1.33 2.64; H11 2.04 -2.89 2.00; C12 0.41 -0.05 4.05; H13 -0.13 -0.90 4.52; H14 1.47 -0.16 4.29; H15 0.07 0.86 4.59; C16 -0.96 2.31 2.26; H17 -2.01 2.45 2.57; H18 -0.50 1.74 3.09; H19 -0.43 3.28 2.30; Cl20 2.07 1.57 2.24; Ta(s) 0.27 0.10 -1.22; Al(s) 1.63 -1.94 0.18; Al(s) -1.11 2.22 0.20; Al(s) -1.11 -2.08 0.12; Al(s) 1.69 2.18 0.06"}, "run_times": ["a search for a fragment's poses with the learned potential PET-MAD (104 atoms): 1,168 s on 16 vCPUs (AMD EPYC).", "relaxations with a learned potential, and not DFT (104 atoms): 41 s on one shared H100.", "rev-vdW-DF2 relaxation of a slab, 4 runs (84 to 104 atoms): 35 to 250 s each on 16 vCPUs (AMD EPYC).", "rev-vdW-DF2 single point on a slab, with a search for lower electronic states, 3 runs (84 to 104 atoms): 18 to 419 s each on 16 vCPUs (AMD EPYC, Intel Xeon).", "r²SCAN+rVV10 single point on a slab, with a search for lower electronic states, 2 runs (84 to 104 atoms): 126 to 182 s each on 16 vCPUs (AMD EPYC).", "optB88-vdW single point on a slab, with a search for lower electronic states, 2 runs (84 to 104 atoms): 29 to 150 s each on 16 vCPUs (AMD EPYC, Intel Xeon).", "RPBE single point on a slab, with a search for lower electronic states, 2 runs (84 to 104 atoms): 28 to 43 s each on 16 vCPUs (AMD EPYC).", "rev-vdW-DF2 force constants of an adsorbate by finite differences in the DFT code, 4 runs (104 atoms): 556 to 2,270 s each on 16 vCPUs (AMD EPYC, Intel Xeon)."]}